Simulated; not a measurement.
{"formula": "Cu3ZnF8", "space_group": "Cm", "property": "magnetic ground state among collinear orders", "method": {"name": "r²SCAN+U (U = 3 eV on Cu)", "program": "dft", "known_error": "It can choose the wrong order, or give one to a crystal that really has none, and on three antiferromagnets of divalent Cu in our tests, r²SCAN with a U made the strongest coupling 1.3 to 1.9 times the measured one. Its competing phases and elements may have used one too. Put on one zero, their energies agreed within 0.13 meV per atom in nine of ten, but about one magnetic run in fifty ended in another state."}, "notes": ["The moments are spins alone, and a site's is that within a sphere whose radius is about 0.4 of its atom's shortest bond.", "A label such as Cu1 counts that element's sites, in the structure's order.", "In our tests on five chlorides and bromides, the gap in r²SCAN with a U was up to 1.5 eV too narrow. We have tested no fluoride, whose gap may be several eV too narrow."], "caution": "Some of these results are doubtful; see the notes after them.", "values": {"magnetic_order": "antiferromagnetic", "kind_of_order_is_decided_in_this_method": true, "net_moment_μB_per_formula_unit": 0.0, "site_moments_μB": {"Cu1": [0.81, -0.81], "Cu2": [0.78, -0.78], "Cu3": [0.8, -0.8], "F2": [0.05, -0.05], "F3": [0.03, -0.03], "F4": [0.05, -0.05], "F8": [0.04, -0.04]}, "list_of_orders": [{"order": "the ground state's order (spins opposed in all of the Cu2–Cu3 pairs at 3.13 Å, half of the Cu1–Cu3 pairs at 3.34 Å, none of the Cu1–Cu2 pairs at 3.41 Å, all at 3.60 Å, all of the Cu1–Cu1 pairs at 3.84 Å and all of the Cu2–Cu2 pairs at 3.84 Å)", "energy_meV_per_magnetic_atom": -15.5}, {"order": "spins opposed in none of the Cu2–Cu3 pairs at 3.13 Å, half of the Cu1–Cu3 pairs at 3.34 Å, none of the Cu1–Cu2 pairs at 3.41 Å, all at 3.60 Å, all of the Cu1–Cu1 pairs at 3.84 Å and all of the Cu2–Cu2 pairs at 3.84 Å", "energy_meV_per_magnetic_atom": -15.3}, {"order": "spins opposed in all of the Cu2–Cu3 pairs at 3.13 Å, half of the Cu1–Cu3 pairs at 3.34 Å, all of the Cu1–Cu2 pairs at 3.41 Å, all at 3.60 Å, all of the Cu1–Cu1 pairs at 3.84 Å and all of the Cu2–Cu2 pairs at 3.84 Å", "energy_meV_per_magnetic_atom": -15.3}, {"order": "parallel spins", "energy_meV_per_magnetic_atom": 0}]}, "structure": {"cell": {"a": 13.474, "b": 3.833, "c": 6.598, "beta": 110.52}, "sites": [["Cu", "2a", 0, 0, 0], ["Cu", "2a", 0.0967, 0, 0.5875], ["Cu", "2a", 0.2994, 0, 0.0049], ["Zn", "2a", 0.3915, 0, 0.5945], ["F", "2a", 0.0762, 0, 0.2961], ["F", "2a", 0.1303, 0, 0.8865], ["F", "2a", 0.267, 0, 0.6942], ["F", "2a", 0.3135, 0, 0.2947], ["F", "2a", 0.4766, 0, 0.9662], ["F", "2a", 0.5401, 0, 0.5699], ["F", "2a", 0.8345, 0, 0.0159], ["F", "2a", 0.9229, 0, 0.681]], "relaxed_in": "r²SCAN+U (U = 3 eV on Cu)", "starting_structure": "a calculated one from the Alexandria database"}, "ground_state": {"method": "r²SCAN+U", "program": "dft", "energy_above_hull_meV_per_atom": 77}, "notes_on_the_results": {"notes": ["By their coarse meshes of k-points, the list's energies can be several meV off.", "Spins are opposed in all of the Cu2–Cu3 pairs at 3.13 Å and in half of the Cu1–Cu3 pairs at 3.32 Å. The spins form (111) layers 0.9 to 1.1 Å apart, three up and three down. The pairs that F bridges at over 140° are Cu–F–Cu at 3.63 to 4.02 Å (141 to 161°), all opposed.", "This is the lowest state found from 25 collinear starts. The list's distances and energies, per Cu, are from rougher runs with fewer k-points, on the structure relaxed from parallel spins. With the two compared states relaxed and with the full k-points, this state lies 17.5 meV per Cu below parallel spins. The list leaves out further states, from −14.9 up.", "The electrons with a U may settle in several states, and this is the lowest that a search found in this cell."]}}